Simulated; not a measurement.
{"stack_from_the_bottom_up": "Cu(111) | Ru(0001)", "subject": "The electrical resistance and the adhesion of a clean, sharp join of two conductors, as at the floor of a via in a chip's wiring.", "series": ["Joins of Cu(111) and Ru(0001) (what changes is the share of the two first planes' atoms that have changed places)", "Sharp joins of Cu and Ru (what changes is their faces or their orientation, and with those the strains of the match)", "Sharp joins with Cu(111) (what changes is the other conductor, and with it the match of the lattices)", "Sharp joins with Ru(0001) (what changes is the other conductor, and with it the match of the lattices)"], "method": {"structure": "Plane-wave PAW r²SCAN in our DFT code, at 0 K, with a smooth cutoff centred on 450 eV and no spin–orbit coupling. The slab has 125 atoms and 74 Å², with vacuum beyond it and a dipole correction. Its crystals share one plane lattice, at which each bulk was relaxed along the normal. Each lead's outer planes keep that bulk's spacing, and the upper ones move as one block. The rest was relaxed with 12 k-points in the plane and 0.2 eV of Gaussian smearing, without spin.", "search": "The learned potentials PET-MAD-XS and PET-MAD proposed forms, in 360 relaxations and short anneals. Those varied each crystal's translation and twin, and the number of each lead's atoms at its face (by whole formula units), which come from or go to its bulk. 2 of 2 independent searches ended within 0.01 J/m² of PET-MAD's lowest. r²SCAN relaxed 5 forms, and the lowest that kept both leads' crystals whole is given. The faces, their terminations and orientation, and the repeat were chosen, and not searched. The interfaces were kept sharp, so mixing and reaction weren't tried.", "resistance": "Landauer transmission at zero bias between two semi-infinite perfect crystals, from plane-wave PAW DFT in our DFT code, in r²SCAN, PBEsol and LAK (the meta-GGA of Lebeda, Aschebrock and Kümmel), all on one structure. The junction's potential comes from a slab of 262 atoms, with about 15 Å or more of each crystal, k-points that span 38 Å or more, a Gaussian smearing of 0.1 eV and no search for lower electronic states. Each crystal's potential comes from a bulk run of its own. The plane waves fade out smoothly around 450 eV in r²SCAN, 360 eV in PBEsol and 570 eV in LAK. The conductance per area, G, is averaged over the electrons' energies at 300 K, with the atoms at rest, and is summed over 74 inequivalent k-points in r²SCAN, on a fixed mesh of 12×12. With G₁ and G₂ the perfect crystals' ballistic conductances, the specific resistance is 1/G − (1/G₁ + 1/G₂)/2, a formula that takes the arriving electrons' directions to be randomised. 1 fΩ m² is 10⁻¹⁵ Ω m².", "adhesion": "The work of adhesion parts two materials. A bare lead is left with a perfect, pure face, for which any atoms come from or go to its bulk. Each half keeps the stack's plane lattice, and was shaken and relaxed by r²SCAN, with no search for reconstructions. The energies are single points with 24 k-points and 0.15 eV of smearing, extrapolated to none, each with a search for lower electronic states, which tries other magnetic orders in r²SCAN only. PBEsol and RPBE use r²SCAN's structures, scaled evenly to their own mean volume of the two leads."}, "checks_and_errors": {"resistance": "This method missed its lab check. On sharp joins of 27 pairs of elemental metals, the main method differed from the resistances measured in cold, mostly sputtered multilayers by a factor of 1.8 on average, with 16 too high, and several off by over threefold. A magnet counted by a quarter of the sum of its two spins' resistances. Without the 4 pairs that mix most in those samples the mean factor was 1.6. Where two pairs' measurements differ by over 75%, it ordered them rightly 83% of the time. Through a layer of h-BN it was many orders of magnitude under the one measurement, whose transferred sheet may not have been in clean contact. We found no usable measurement for a conducting liner, a residue or a compound's join. As a second code, SIESTA with TBtrans repeated 88 of our smaller junctions in PBEsol, on the same structures and by the same formula. Of those, 53 had a liner or residue, and 81 were drawn at random. It gave no result on 2 more. It hadn't finished 2 more. Our DFT code's whole resistance differed from SIESTA's by a median 1.9%, and by at most 17%.", "adhesion": "Works of adhesion missed our lab check, on 12 similar pairs, nearly all with Cu. Clean cells at 0 K differed from the measurements, most of which were made hot, by 99% of their size on average (10 too high).", "our_tests_of_these_stacks": "In 12 stacks, longer leads with refined k-points moved the resistance by under 4%, but by 9% through graphene. In eight, denser k-points moved the work by under 1%. Relaxing 4 Å more of each lead moved the work by up to 3%, and the resistance by up to 4% in six joins and by 5, 9 and 21% through three crystalline films. In 12 joins drawn at random, a search of twice the effort from another seed found a form over 0.01 J/m² lower once, by 0.02 J/m². Another orientation can change both values far more.", "limits": "A real join is often rough, mixed or contaminated. A small repeat has no widely spaced misfit dislocations, and fixes the crystals' orientation and strain."}, "layers_in_r²SCAN": {"lower Cu": {"crystal": "fcc", "surface_cells": 13, "principal_strains_in_the_plane_percent": [1.4, 1.4], "strain_along_the_normal_percent": -1.0}, "upper Ru": {"crystal": "hcp", "surface_cells": 12, "principal_strains_in_the_plane_percent": [-1.3, -1.3], "strain_along_the_normal_percent": 0.7, "least_angle_between_its_closest_rows_and_those_of_the_crystal_below_deg": 16}, "atoms_added_to_the_lower_and_the_upper_lead's_perfect_face": [0, 0]}, "resistance": {"by_method": {"r²SCAN": {"specific_resistance_fOhm_m2": 1.05, "conductance_per_fOhm_m2": 0.5593, "perfect_crystal's_ballistic_conductance_per_fOhm_m2": {"lower Cu": 1.11, "upper Ru": 1.73}, "percent_of_channels_reflected": {"lower Cu": 49.6, "upper Ru": 67.7}, "percent_that_must_reflect_for_want_of_a_channel_at_the_same_wavevector_of_this_cell": {"lower Cu": 0.0, "upper Ru": 36.0}, "change_in_the_resistance_on_every_other_k_point_percent": -1.5}, "PBEsol": {"specific_resistance_fOhm_m2": 1.06, "conductance_per_fOhm_m2": 0.5548, "perfect_crystal's_ballistic_conductance_per_fOhm_m2": {"lower Cu": 1.11, "upper Ru": 1.72}, "percent_of_channels_reflected": {"lower Cu": 50.0, "upper Ru": 67.7}, "percent_that_must_reflect_for_want_of_a_channel_at_the_same_wavevector_of_this_cell": {"lower Cu": 0.0, "upper Ru": 35.0}, "change_in_the_resistance_on_every_other_k_point_percent": -0.2}, "LAK": {"specific_resistance_fOhm_m2": 1.04, "conductance_per_fOhm_m2": 0.5627, "perfect_crystal's_ballistic_conductance_per_fOhm_m2": {"lower Cu": 1.11, "upper Ru": 1.74}, "percent_of_channels_reflected": {"lower Cu": 49.4, "upper Ru": 67.6}, "percent_that_must_reflect_for_want_of_a_channel_at_the_same_wavevector_of_this_cell": {"lower Cu": 0.0, "upper Ru": 36.0}, "change_in_the_resistance_on_every_other_k_point_percent": -1.6}}, "range_across_methods_as_percent_of_their_mean": 2.0, "what_it_adds_to_a_via_of_10_by_10_nm_in_r²SCAN_ohm": 10.5, "specific_resistance_if_the_join_scattered_every_electron_at_random_from_r²SCAN's_leads_fOhm_m2": 0.739}, "adhesion": {"lower Cu | upper Ru": {"work_of_adhesion_J_m2": {"r²SCAN": 3.33, "PBEsol": 3.56, "RPBE": 2.57}, "work_functions_of_the_parted_faces_in_r²SCAN_eV": {"lower half": 4.78, "upper half": 5.01}}}, "bonds_and_charges_in_r²SCAN": {"lower Cu | upper Ru": {"spacing_of_the_two_first_layers_A": 2.28, "their_ranges_of_heights_A": [0.16, 0.03], "pairs_of_the_two_materials": {"Cu-Ru": {"shortest_A": 2.46, "within_3.32_A": {"per_nm2": 54.1, "mean_A": 2.82}}}, "atoms_at_the_interface": {"lower Cu": {"Cu": {"atoms": 13, "mean_bader_charge_e": 0.01}}, "upper Ru": {"Ru": {"atoms": 12, "mean_bader_charge_e": -0.04}}}}, "the leads' deeper relaxed planes": {"lower Cu": {"Cu": {"atoms": 26, "mean_bader_charge_e": 0.0}}, "upper Ru": {"Ru": {"atoms": 24, "mean_bader_charge_e": 0.01}}}, "net_bader_charge_e_per_nm2": {"lower Cu": 0.2, "upper Ru": -0.2}}, "structure": {"about": "The relaxed slab. Its first 26 atoms and its next 24 are perfect crystal, which the lower and the upper lead continue.", "cell_A": [[9.2419, 0.0, 0.0], [-4.621, 8.0038, 0.0], [0.0, 0.0, 33.0]], "atoms_A": [["Cu", 4.976, 4.104, 8.544], ["Cu", 4.266, 6.567, 8.544], ["Cu", 8.176, 1.026, 8.544], ["Cu", -1.777, 3.489, 8.544], ["Cu", -2.488, 5.952, 8.544], ["Cu", 1.422, 0.41, 8.544], ["Cu", 0.711, 2.873, 8.544], ["Cu", 0.0, 5.336, 8.544], ["Cu", -0.711, 7.799, 8.544], ["Cu", 3.199, 2.257, 8.544], ["Cu", 2.488, 4.72, 8.544], ["Cu", 1.777, 7.183, 8.544], ["Cu", 5.687, 1.642, 8.544], ["Cu", 3.91, 5.131, 6.5], ["Cu", 3.199, 7.593, 6.5], ["Cu", 7.109, 2.052, 6.5], ["Cu", 6.398, 4.515, 6.5], ["Cu", -3.555, 6.978, 6.5], ["Cu", 0.355, 1.437, 6.5], ["Cu", -0.355, 3.899, 6.5], ["Cu", -1.066, 6.362, 6.5], ["Cu", 2.844, 0.821, 6.5], ["Cu", 2.133, 3.284, 6.5], ["Cu", 1.422, 5.746, 6.5], ["Cu", 5.332, 0.205, 6.5], ["Cu", 4.621, 2.668, 6.5], ["Ru", 4.096, 2.054, 23.346], ["Ru", 6.406, 0.72, 23.346], ["Ru", 4.096, 7.39, 23.346], ["Ru", -2.836, 6.056, 23.346], ["Ru", -0.525, 4.722, 23.346], ["Ru", 1.785, 3.388, 23.346], ["Ru", 1.785, 0.72, 23.346], ["Ru", -0.525, 7.39, 23.346], ["Ru", 1.785, 6.056, 23.346], ["Ru", 4.096, 4.722, 23.346], ["Ru", 6.406, 3.388, 23.346], ["Ru", -0.525, 2.054, 23.346], ["Ru", 5.636, 2.054, 25.493], ["Ru", 7.946, 0.72, 25.493], ["Ru", -3.606, 7.39, 25.493], ["Ru", -1.295, 6.056, 25.493], ["Ru", 1.015, 4.722, 25.493], ["Ru", 3.326, 3.388, 25.493], ["Ru", 3.326, 0.72, 25.493], ["Ru", 1.015, 7.39, 25.493], ["Ru", 3.326, 6.056, 25.493], ["Ru", 5.636, 4.722, 25.493], ["Ru", -1.295, 3.388, 25.493], ["Ru", 1.015, 2.054, 25.493], ["Cu", 8.238, 1.149, 14.573], ["Cu", -1.965, 3.496, 14.607], ["Cu", -2.564, 5.948, 14.725], ["Cu", 1.446, 0.491, 14.712], ["Cu", 0.645, 3.005, 14.679], ["Cu", -0.068, 5.344, 14.703], ["Cu", -0.668, 7.707, 14.715], ["Cu", 3.189, 2.18, 14.701], ["Cu", 2.489, 4.711, 14.734], ["Cu", 1.928, 7.133, 14.662], ["Cu", 5.709, 1.48, 14.584], ["Cu", 4.862, 4.0, 14.685], ["Cu", 4.336, 6.629, 14.695], ["Cu", 7.092, 2.052, 12.564], ["Cu", 6.335, 4.538, 12.61], ["Cu", -3.551, 7.007, 12.636], ["Cu", 0.397, 1.467, 12.6], ["Cu", -0.395, 3.9, 12.622], ["Cu", -1.098, 6.338, 12.639], ["Cu", 2.869, 0.797, 12.64], ["Cu", 2.147, 3.281, 12.659], ["Cu", 1.404, 5.713, 12.654], ["Cu", 5.333, 0.135, 12.596], ["Cu", 4.613, 2.643, 12.62], ["Cu", 3.888, 5.151, 12.659], ["Cu", 3.218, 7.606, 12.606], ["Cu", 6.03, 3.082, 10.568], ["Cu", 5.312, 5.554, 10.582], ["Cu", 0.002, 0.004, 10.575], ["Cu", -0.709, 2.457, 10.569], ["Cu", -1.439, 4.916, 10.579], ["Cu", -2.134, 7.382, 10.584], ["Cu", 1.798, 1.844, 10.582], ["Cu", 1.063, 4.292, 10.593], ["Cu", 0.343, 6.743, 10.579], ["Cu", 4.27, 1.219, 10.579], ["Cu", 3.553, 3.697, 10.593], ["Cu", 2.828, 6.15, 10.59], ["Cu", 6.747, 0.602, 10.565], ["Ru", 5.633, 2.102, 16.965], ["Ru", 7.924, 0.68, 16.967], ["Ru", -3.612, 7.355, 16.953], ["Ru", -1.267, 6.068, 16.952], ["Ru", 1.037, 4.71, 16.94], ["Ru", 3.332, 3.413, 16.94], ["Ru", 3.307, 0.746, 16.951], ["Ru", 0.985, 7.414, 16.954], ["Ru", 3.304, 6.039, 16.941], ["Ru", 5.674, 4.732, 16.951], ["Ru", -1.232, 3.38, 16.961], ["Ru", 1.023, 2.021, 16.951], ["Ru", 4.099, 2.057, 19.037], ["Ru", 6.402, 0.724, 19.029], ["Ru", 4.099, 7.385, 19.041], ["Ru", -2.826, 6.06, 19.062], ["Ru", -0.519, 4.725, 19.044], ["Ru", 1.789, 3.382, 19.035], ["Ru", 1.79, 0.711, 19.058], ["Ru", -0.53, 7.394, 19.06], ["Ru", 1.782, 6.06, 19.035], ["Ru", 4.106, 4.725, 19.036], ["Ru", 6.421, 3.395, 19.034], ["Ru", -0.519, 2.043, 19.03], ["Ru", 5.643, 2.058, 21.197], ["Ru", 7.948, 0.718, 21.199], ["Ru", -3.604, 7.388, 21.201], ["Ru", -1.287, 6.055, 21.202], ["Ru", 1.022, 4.72, 21.189], ["Ru", 3.332, 3.39, 21.188], ["Ru", 3.331, 0.724, 21.2], ["Ru", 1.019, 7.393, 21.196], ["Ru", 3.327, 6.055, 21.19], ["Ru", 5.644, 4.72, 21.195], ["Ru", -1.286, 3.385, 21.197], ["Ru", 1.019, 2.052, 21.194]]}, "run_times": ["r²SCAN relaxation of a bulk crystal, in our DFT code, 2 runs (1 to 2 atoms): 5 to 7 s each on 8 vCPUs (AMD EPYC).", "r²SCAN relaxation of the bulk crystals on their common plane lattice, in our DFT code (1 atoms): 20 s on 8 vCPUs (AMD EPYC).", "search for the stack's forms with the learned potentials PET-MAD-XS and PET-MAD, 2 runs (125 atoms): 391 to 568 s each on 16 vCPUs (AMD EPYC).", "r²SCAN relaxation of the stack, in our DFT code, 5 runs (123 to 125 atoms): 19 to 24 s each on one H200.", "r²SCAN single point of a strained bulk crystal, in our DFT code (1 atoms): 28 s on 8 vCPUs (AMD EPYC).", "r²SCAN single point, in our DFT code, 3 runs (60 to 125 atoms): 26 to 72 s each on one H200.", "r²SCAN relaxation of one of the parted halves, in our DFT code (65 atoms): 49 s on 16 vCPUs (AMD EPYC).", "PBEsol relaxation of a bulk crystal, in our DFT code, 2 runs (1 to 2 atoms): 5 to 10 s each on 8 vCPUs (AMD EPYC).", "PBEsol single point, in our DFT code (65 atoms): 238 s on 16 vCPUs (AMD EPYC).", "RPBE relaxation of a bulk crystal, in our DFT code, 2 runs (1 to 2 atoms): 5 to 7 s each on 8 vCPUs (AMD EPYC).", "RPBE single point, in our DFT code (65 atoms): 231 s on 16 vCPUs (AMD EPYC).", "r²SCAN relaxation of one of the parted halves, in our DFT code (60 atoms): 9 s on one H200.", "PBEsol single point, in our DFT code, 2 runs (60 to 125 atoms): 17 to 34 s each on one H200.", "RPBE single point, in our DFT code, 2 runs (60 to 125 atoms): 19 to 44 s each on one H200.", "r²SCAN transmission in our DFT code (262 atoms): 147 s on one H200.", "PBEsol transmission in our DFT code (262 atoms): 124 s on one H200.", "LAK transmission in our DFT code (262 atoms): 214 s on one H200."]}